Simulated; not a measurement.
{"formula": "C16H16Ag2F6N2O6S4", "space_group": "P-1", "property": "band gap under pressure", "method": {"name": "r²SCAN+rVV10, from cells of slightly less and more volume with the shape and atoms relaxed, at 0 K", "program": "dft", "known_error": "In our tests of r²SCAN on nine mostly stiff crystals without moments, the gap's dE/d ln V was on average 1.0 eV from the measured one and its dE/dP 7 meV per GPa, though a soft crystal's error per GPa can be many times that."}, "notes": ["Its molecules, chains or layers are only weakly bound to one another, so the modulus, and any slope per GPa, is rough.", "The remaining notes are on the crystal's structure and ground state.", "r²SCAN+rVV10 puts Cu's and Ag's filled d levels too high, so such a compound's gap is typically 0.6 to 1.1 eV too narrow, and can close."], "values": {"gap_slope_with_pressure_meV_per_GPa": -80.2, "gap_slope_with_log_volume_eV": 1.22, "least_direct_gap_slope_with_log_volume_eV": 1.22, "hydrostatic_bulk_modulus_GPa": 15.2}, "structure": {"cell": {"a": 5.611, "b": 9.755, "c": 10.908, "alpha": 93.4, "beta": 96.98, "gamma": 105.44}, "sites": [["Ag", "2i", 0.1016, 0.4287, 0.4133], ["C", "2i", 0.0057, 0.0789, 0.5104], ["C", "2i", 0.0368, 0.2656, 0.9244], ["C", "2i", 0.1167, 0.3442, 0.7263], ["C", "2i", 0.1398, 0.6582, 0.0765], ["C", "2i", 0.1687, 0.2672, 0.8248], ["C", "2i", 0.1754, 0.5819, 0.1767], ["C", "2i", 0.2689, 0.1663, 0.5629], ["C", "2i", 0.4623, 0.0896, 0.1839], ["O", "2i", 0.2115, 0.2551, 0.2669], ["O", "2i", 0.3575, 0.7096, 0.6359], ["O", "2i", 0.4433, 0.6386, 0.8455], ["N", "2i", 0.0517, 0.5813, 0.2748], ["H", "2i", 0.0735, 0.2073, 1.0026], ["H", "2i", 0.052, 0.8816, 0.577], ["H", "2i", 0.1241, 0.9075, 0.4257], ["H", "2i", 0.2449, 0.6549, 0], ["H", "2i", 0.3114, 0.2113, 0.8247], ["H", "2i", 0.3064, 0.5177, 0.1794], ["H", "2i", 0.3408, 0.1263, 0.6468], ["H", "2i", 0.3998, 0.1686, 0.4963], ["S", "2i", 0.294, 0.3545, 0.6004], ["S", "2i", 0.4701, 0.2702, 0.2489], ["F", "2i", 0.3082, 0.9187, 0.8288], ["F", "2i", 0.3206, 0.0552, 0.0727], ["F", "2i", 0.3668, -0.0083, 0.2594]], "relaxed_in": "r²SCAN+rVV10", "starting_structure": "a measured one from the Crystallography Open Database"}, "ground_state": {"method": "r²SCAN+rVV10", "program": "dft", "energy_above_hull_meV_per_atom": 287, "band_gap_eV": 2.88, "magnetic_order": "none"}, "notes_on_the_results": {"notes": ["With 2% less and more volume (steps of 0.02 in ln V), and the shape and atoms relaxed, the pressure changes by +0.33 and −0.28 GPa, which is a bulk modulus of 15.2 GPa. Each 1% of volume changes a by 0.34%, b by 0.34% and c by 0.25%, and the angles too.", "The r²SCAN+rVV10 gap changes by −25 meV when squeezed and by +24 meV when stretched, so dE/d ln V is 1.22 eV and dE/dP is −80.2 meV per GPa.", "The gap stays direct, so the least direct gap has nearly the same slope.", "The remaining notes are on the crystal's structure and ground state.", "Its volume ends 6% smaller than in the measured structure from which it began. The calculation leaves out thermal and zero-point expansion."]}, "run_times": {"this_property": ["r²SCAN+rVV10 relaxation in a fixed cell, 11 runs (52 atoms, 84 k-points): from 34 s (1 step) to 2.5 min (10 steps) on 16 vCPUs (AMD EPYC), summing to 17 min.", "r²SCAN+rVV10 single point with band energies, 3 runs (52 atoms, 16 k-points): from 15 s to 19 s (both of those: bands at 38 k-points) on 16 vCPUs (AMD EPYC), summing to 50 s.", "Together these used 4.8 vCPU-hours."]}}